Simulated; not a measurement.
{"formula": "Ba2AsSe3Br", "space_group": "Pnma", "property": "point defect", "of": {"defect": "K on Ba's site", "site": ["Ba", "4c", 0.1291, 0.25, 0.1421]}, "method": {"name": "HSE06 supercell at one k-point, with the atoms held where r²SCAN+rVV10 left them after a search in PBEsol, and corrected for its size", "program": "VASP 6.6.1, with our DFT code for the band gap and the permittivities, and pydefect 0.10.1 for the correction", "known_error": "Only two deep acceptors' levels were checked, which were 0.06 and 0.13 eV deeper than measured; it binds localised holes less deeply than our study in r²SCAN, by up to 2 eV in the widest gaps."}, "notes": ["Only the nearest neighbours are listed, so longer bonds may be left out.", "The remaining notes are on the crystal's structure and ground state.", "The gap in r²SCAN+rVV10 is typically 20 to 30% too narrow, by our tests."], "caution": "Some of these results are doubtful; see the notes after them.", "values": {"host_band_gap_eV": 2.59, "stable_charges": [0, -1], "further_charges_may_be_stable": true, "transition_levels": [{"charges": "0/-1", "above_valence_band_eV": null, "below_conduction_band_eV": null}]}, "structure": {"cell": {"a": 12.281, "b": 7.091, "c": 9.993}, "sites": [["Ba", "4c", 0.1291, 0.25, 0.1421], ["Ba", "4c", 0.1592, 0.25, 0.6901], ["As", "4c", 0.4117, 0.25, 0.9715], ["Se", "4c", 0.395, 0.25, 0.2089], ["Se", "8d", 0.209, 0.0017, 0.4175], ["Br", "4c", 0.4479, 0.25, 0.6081]], "relaxed_in": "r²SCAN+rVV10", "starting_structure": "a calculated one from the Open Quantum Materials Database"}, "ground_state": {"method": "r²SCAN+rVV10", "program": "our DFT code", "energy_above_hull_meV_per_atom": 0, "magnetic_order": "none"}, "notes_on_the_results": {"notes": ["Charges from +1 to −1 were calculated, in a supercell of 56 atoms whose images lie 12.3 Å apart. There, at one mean-value k-point, away from Γ, VASP relaxed nine defect structures with PBEsol, and then, with r²SCAN+rVV10, the best at each charge that the defect held. A relaxation stops, often at its first step in the second functional, once it is predicted to gain under 4 meV more in the first or 8 meV in the second, and that gain is counted. One that runs out of steps may have up to 50 meV left. The size correction (after Kumagai and Oba) uses a static permittivity of 9 to 25 by axis. Of two sites it is on the one that is lowest at a charge of −1, by 0.05 eV in PBEsol. Its other charges were started only there, and on another site its levels may differ.", "VASP then ran HSE06 on two of the defect's structures and on the perfect cell, with the atoms held. Those are the states that were stable in r²SCAN or might become so, and the hybrid hasn't tested any other charge. The valence-band top is the perfect cell's highest level, moved by r²SCAN's step from its k-point to the true top, and the gap of 2.6 eV is HSE06's by our DFT code.", "As the Fermi level rises through the gap, the defect's charge goes from 0 to −1. (0/−1) isn't settled: at a charge of 0, the study in r²SCAN, with self-interaction taken out, traps its hole, and the hybrid binds it less than that study does, and by under 0.6 eV if at all, on a structure from that study. It isn't known whether the defect can turn positive.", "Counting from the valence-band top, the study from r²SCAN+rVV10's energies, in the same gap, has (0/−1) at 0.47 eV. That study's energy at a charge of 0 isn't plain r²SCAN's, whose self-interaction tends to spread a carrier. The trapped hole's energy is taken from its orbital, as calculated in the same structure without that carrier.", "At a charge of −1, it has 6 Se at 3.23 to 3.56 Å, 3 Br at 3.38 to 3.84 Å and 1 As at 3.92 Å, where Ba had 6 Se at 3.24 to 3.49 Å, 3 Br at 3.35 to 3.69 Å and 1 As at 3.87 Å.", "With self-interaction taken out, the study in r²SCAN traps a hole 0.47 eV from the valence-band top, at a charge of 0. Methods can differ by half an eV or more on such a carrier, even on one structure.", "These further numbers aren't settled. A state at a charge of 0 isn't counted, since a carrier is bound less than in r²SCAN with its self-interaction taken out. If it is counted, then by HSE06's own states, at 0 and −1, (0/−1) lies 0.22 eV above the valence-band top. The energy of so spread a hole depends on the cell. At its one k-point, the perfect crystal's highest filled level lies 0.07 eV below the valence-band top, and the hole gains up to 0.08 eV by exchange with itself.", "No starting structure put a second hole into the first one's distortion, so a state with two may lie lower than any here, which would deepen its level or add one.", "HSE06 often makes so wide a gap too narrow, by a few tenths of an eV or, in the widest, by over 2 eV, so levels may lie further from one edge or both than is given, and one just inside the true gap may be missed."]}, "run_times": {"this_property": ["Our DFT code, r²SCAN single point (28 atoms, 12 k-points): 19 s on 4 vCPUs (Intel Xeon).", "Our DFT code, r²SCAN single point (28 atoms, 54 k-points): 11 s on 16 vCPUs (AMD EPYC).", "Our DFT code, r²SCAN single point with band energies, 3 runs (28 atoms): from 14 s (24 k-points, bands at 4 k-points) to 52 s (12 k-points, bands at 49 k-points) on 16 vCPUs (Intel Xeon), summing to 99 s.", "Our DFT code, HSE06 single point with band energies (28 atoms, 12 k-points, bands at 3 k-points): 6.1 min on 32 vCPUs (Intel Xeon).", "Our DFT code, r²SCAN DFPT Γ-point phonons, permittivity and Born charges with their ground state (28 atoms, 24 k-points, 72-point k-mesh for the density and further k-points of its own for the field's response): 9.6 min on 16 vCPUs (Intel Xeon).", "Our DFT code, r²SCAN DFPT Γ-point phonons with their ground state (28 atoms, 72 k-points): 7.7 min on 16 vCPUs (Intel Xeon).", "pydefect, finite-size charge corrections, 16 runs: 2 to 3 s each on 4 vCPUs, summing to 37 s.", "Its runs, timed or not, include those on the perfect crystal, and the semilocal search for the defect's structures."]}}